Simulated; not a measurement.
{"formula": "KBeInI4", "space_group": "P2_1/m", "property": "Bader charges", "method": {"name": "r²SCAN+rVV10, with Bader's analysis of the density", "program": "our DFT code", "known_error": "In our tests on over 100 crystals, our DFT code's and VASP's mean charges of an element differed by 0.01 e in the median, and by about 0.3 e at most, in perchlorates, where our DFT code's match a calculation with all the electrons."}, "notes": ["Sites are numbered by element in the order of the structure's list, and are given only where an element's atoms differ by 0.05 e or more.", "A Bader charge is not an oxidation state: in a salt it's usually smaller, and in an alloy it also counts how the atoms share the space.", "Our own script averages the atoms' charges, and gives any maximum of the density on a bond between two like atoms of a non-metal or metalloid to those atoms.", "The values leave out spin–orbit coupling.", "The remaining notes are on the crystal's structure and ground state.", "The gap of a halide in r²SCAN+rVV10 is typically 25 to 35% too narrow, by our tests.", "With spin–orbit coupling a gap in r²SCAN+rVV10 is usually too narrow, so it needn't be nearer the real one than the gap without."], "values": {"mean_charges_e": {"K": 0.84, "Be": 1.62, "In": 0.69, "I": -0.79}, "charges_of_unlike_sites_e": {"I1": -0.79, "I2": -0.82, "I3": -0.77}, "mean_basin_volumes_Å3": {"K": 22.4, "Be": 2.7, "In": 33.1, "I": 49.9}}, "structure": {"cell": {"a": 7.267, "b": 7.714, "c": 9.753, "beta": 109.48}, "sites": [["K", "2e", 0.1969, 0.25, 0.0366], ["Be", "2e", 0.7993, 0.25, 0.2173], ["In", "2e", 0.2833, 0.25, 0.5836], ["I", "2e", 0.5818, 0.25, 0.3561], ["I", "2e", 0.6381, 0.25, 0.9548], ["I", "4f", -0.0148, 0.5012, 0.7168]], "relaxed_in": "r²SCAN+rVV10", "starting_structure": "a calculated one from the Alexandria database"}, "ground_state": {"method": "r²SCAN+rVV10", "program": "our DFT code", "energy_above_hull_meV_per_atom": 10, "magnetic_order": "none"}, "run_times": {"this_property": ["Our DFT code, r²SCAN+rVV10 single point with Bader charges (14 atoms, 72 k-points): 21 s on 16 vCPUs (Intel Xeon)."]}}